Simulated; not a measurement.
{"formula": "La2ZnRhO6", "space_group": "R-3", "property": "magnetic ground state among collinear orders", "method": {"name": "r²SCAN", "program": "dft", "known_error": "On oxides and halides that come out as metals without a U in our tests, it told rightly whether a magnet has a net moment or is an antiferromagnet in 25 of 44, and gave moments to 32 of 38 that have no magnetic order. Its competing phases and elements may have used any of our builds. Put on one zero, their energies agreed within 0.13 meV per atom in nine of ten, but about one magnetic run in fifty ended in another state."}, "notes": ["The moments are spins alone, and a site's is that within a sphere whose radius is about 0.4 of its atom's shortest bond. That holds only a third to three quarters of a 4d or 5d ion's spin.", "Without a U, r²SCAN can turn an insulating oxide or halide with moments into a metal.", "r²SCAN can give a metal moments that are too large, or that the real one lacks, and can choose the wrong order."], "caution": "Some of these results are doubtful; see the notes after them.", "values": {"magnetic_order": "ferromagnetic", "kind_of_order_is_decided_in_this_method": false, "net_moment_μB_per_formula_unit": 1.0, "magnetisation_T": 0.094, "site_moments_μB": {"Rh": 0.52, "O": [0.07, 0.01]}, "spin_polarisation_at_fermi_level_percent": -100, "whole_band_gap_of_the_insulating_spin_eV": 2.1, "list_of_orders_from_another_structure_or_filling": [{"order": "parallel spins", "energy_meV_per_magnetic_atom": 0}, {"order": "spins opposed in all of the Rh–Rh pairs at 5.49 Å, none at 5.52 Å and all at 5.68 Å", "energy_meV_per_magnetic_atom": 4.6}, {"order": "spins opposed in none of the Rh–Rh pairs at 5.49 Å, all at 5.52 Å and all at 5.68 Å", "energy_meV_per_magnetic_atom": 5.1}, {"order": "spins opposed in all of the Rh–Rh pairs at 5.49 Å, half at 5.52 Å and none at 5.68 Å", "energy_meV_per_magnetic_atom": 8.4}]}, "structure": {"cell": {"a": 5.674, "c": 13.287}, "sites": [["La", "6c", 0, 0, 0.2509], ["Zn", "3a", 0, 0, 0], ["Rh", "3b", 0, 0, 0.5], ["O", "18f", 0.007, 0.4244, 0.2494]], "relaxed_in": "r²SCAN", "starting_structure": "a calculated one from the Alexandria database"}, "ground_state": {"method": "r²SCAN", "program": "dft", "energy_above_hull_meV_per_atom": 12}, "notes_on_the_results": {"notes": ["By their coarse meshes of k-points, the list's energies can be several meV off.", "The runs in the list of orders had another structure, spin state or filling of the orbitals than the ground state, so their energies don't measure the coupling of its spins.", "The polarisation is averaged over about 0.1 eV, and is negative since it favours the minority spin.", "The crystal lies 12 meV per atom above another structure of this formula, a measured one (COD 1521887) in space group P2_1/c.", "The magnetic order is undecided, since the lowest states are too close to rank with confidence. One of them has opposed spins and no net moment, and the values are for another.", "This is the lowest state found from 13 collinear starts. The list's distances and energies, per Rh, are from rougher runs with fewer k-points, on one structure close to the final one. With the two compared states relaxed and with the full k-points, the best other state (spins opposed in none of the pairs at 5.49 Å, half at 5.52 Å and half at 5.68 Å) lies 2.5 meV per Rh higher. The list leaves out further states, from +9.5 up.", "Parallel spins gain 23 meV per Rh on leaving the crystal's symmetry, under which the electrons share a degenerate level's orbitals equally. That comes from filling some of those orbitals rather than others, together with the distortion, and mostly from the filling if the atoms hardly move.", "A distortion to a lower symmetry strains the crystal by up to 0.9% and shifts atoms by up to 0.05 Å, which is averaged out in the structure that is given. Before that averaging, Rh has 6 O (4 at 1.98 and 2 at 2.03 Å).", "It is a half-metal, with its gap in the majority spin.", "The ground state leaves out spin–orbit coupling, which is strong on Rh, and can change or remove the moments, and with them the order and any gap."]}}